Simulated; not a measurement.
{"series": "Capture at the levels of N_O in rock-salt MgO", "what_changes": "the charge", "about": "These values are gathered from the members' own records, and the series may have further members that aren't given here. A pair of members is compared in the methods that have both. The methods disagree on it if two put it in opposite orders, each by more than any stated margin, and it's otherwise too close to tell if one is within that margin. Signs are counted likewise. A percentage is null where the mean size is within the margin. Agreement between methods doesn't show that they're right.", "quantities": [{"quantity": "the level above the valence band, in eV", "methods_and_checks": ["DFT, in supercells of 120 to 224 sites, with the screened hybrid HSE06, r²SCAN with 1/ε∞ of exact exchange (DD-r²SCAN), the middle-range hybrid HISS and plain r²SCAN. Each has its own band edges and its own curves, along the line between the two charges' minima. A small v is a vacancy. HSE06's levels passed their lab check, missing 55 measured ones, mostly in Si, Ge and GaN, by 0.13 eV on average (10% of the gap), while HISS's and r²SCAN's failed it. HSE06's differences within a host missed by 0.14 eV, nearly their own mean size, its only three in oxides were about 0.4 eV too shallow, and no gate oxide or silicon nitride was checked."], "members": [{"member": "(+4/+3)", "note": "Its own record has further notes. In N_O(+4), N has left its site. In N_O(+3), N has left its site. It's outside the gap in r²SCAN.", "DD-r²SCAN": 1.29, "r²SCAN": -0.61}, {"member": "(+3/+2)", "note": "+2 is never the stable charge. Its own record has further notes. In N_O(+3), N has left its site. It's outside the gap in r²SCAN.", "HSE06": 0.45, "DD-r²SCAN": 1.28, "HISS": 0.95, "r²SCAN": -0.57}, {"member": "(+2/+1)", "note": "+2 is never the stable charge. Its own record has further notes. It's outside the gap in r²SCAN.", "HSE06": 0.13, "HISS": 0.65}, {"member": "(+1/0)", "note": "Its own record has further notes.", "HSE06": 1.08, "DD-r²SCAN": 2.15, "HISS": 1.63}, {"member": "(0/-1)", "note": "Its own record has further notes.", "HSE06": 2.44, "DD-r²SCAN": 3.68, "HISS": 3.16, "r²SCAN": 1.77}]}, {"quantity": "the mean of the two charges' relaxation energies, in eV", "methods_and_checks": ["DFT, in supercells of 120 to 224 sites, with the screened hybrid HSE06, r²SCAN with 1/ε∞ of exact exchange (DD-r²SCAN), the middle-range hybrid HISS and plain r²SCAN. Each has its own band edges and its own curves, along the line between the two charges' minima. A small v is a vacancy. These missed their lab check: 20 in HSE06, mostly in GaN, were too large by 0.17 eV on average (53% of their mean), as an offset and not a factor, though changes within a host were good to 28%."], "members": [{"member": "(+4/+3)", "note": "Its own record has further notes. In N_O(+4), N has left its site. In N_O(+3), N has left its site. r²SCAN's rests on an extended curve.", "HSE06": 1.62, "DD-r²SCAN": 1.77, "HISS": 1.76, "r²SCAN": 1.48}, {"member": "(+3/+2)", "note": "+2 is never the stable charge. Its own record has further notes. In N_O(+3), N has left its site. In r²SCAN the relaxation energy of N_O(+3) is from a calculated point that the curves leave out, where the carrier has partly spread.", "HSE06": 3.3, "DD-r²SCAN": 3.73, "HISS": 3.76}, {"member": "(+2/+1)", "note": "+2 is never the stable charge. Its own record has further notes. HSE06's, DD-r²SCAN's, HISS's and r²SCAN's rest on an extended curve.", "DD-r²SCAN": 4.02, "HISS": 4.31}, {"member": "(+1/0)", "note": "Its own record has further notes. r²SCAN's rests on an extended curve.", "HSE06": 1.15, "DD-r²SCAN": 1.33, "HISS": 1.34, "r²SCAN": 0.94}, {"member": "(0/-1)", "note": "Its own record has further notes. HISS's rests on an extended curve.", "HSE06": 1.28, "DD-r²SCAN": 1.38, "HISS": 1.39, "r²SCAN": 1.21}]}, {"quantity": "the classical barrier to capturing an electron, in eV, where the level is in the gap and the curves give one under 2.5", "methods_and_checks": ["DFT, in supercells of 120 to 224 sites, with the screened hybrid HSE06, r²SCAN with 1/ε∞ of exact exchange (DD-r²SCAN), the middle-range hybrid HISS and plain r²SCAN. Each has its own band edges and its own curves, along the line between the two charges' minima. A small v is a vacancy. These missed their lab check: half of 16 in HSE06 were 0.12 to 2.3 eV where the measured activation energy is under 0.09, so a high one doesn't show that the real capture is slow."], "members": [{"member": "(+4/+3)", "note": "Its own record has further notes. In N_O(+4), N has left its site. In N_O(+3), N has left its site. HSE06's is over 2.5."}, {"member": "(+3/+2)", "note": "+2 is never the stable charge. Its own record has further notes. In N_O(+3), N has left its site. HSE06's is not found, as the level stops moving. DD-r²SCAN's and HISS's rest on an extended curve."}, {"member": "(+2/+1)", "note": "+2 is never the stable charge. Its own record has further notes. HSE06's is 0.0 to 0.2, by where the extension begins. In HSE06 the range of the electron's barrier includes an extension from a point at which two orbitals seem to mix, which tends to be too high. In DD-r²SCAN and HISS the carrier moves to other atoms on the way to the conduction band, and the curves follow it."}, {"member": "(+1/0)", "note": "Its own record has further notes. HSE06's is over 2.5."}, {"member": "(0/-1)", "note": "Its own record has further notes."}]}, {"quantity": "the classical barrier to capturing a hole, in eV, where the level is in the gap and the curves give one under 2.5", "methods_and_checks": ["DFT, in supercells of 120 to 224 sites, with the screened hybrid HSE06, r²SCAN with 1/ε∞ of exact exchange (DD-r²SCAN), the middle-range hybrid HISS and plain r²SCAN. Each has its own band edges and its own curves, along the line between the two charges' minima. A small v is a vacancy. These missed their lab check: half of 16 in HSE06 were 0.12 to 2.3 eV where the measured activation energy is under 0.09, so a high one doesn't show that the real capture is slow."], "members": [{"member": "(+4/+3)", "note": "Its own record has further notes. In N_O(+4), N has left its site. In N_O(+3), N has left its site.", "DD-r²SCAN": 0.03}, {"member": "(+3/+2)", "note": "+2 is never the stable charge. Its own record has further notes. In N_O(+3), N has left its site."}, {"member": "(+2/+1)", "note": "+2 is never the stable charge. Its own record has further notes. HSE06's rests on an extended curve."}, {"member": "(+1/0)", "note": "Its own record has further notes. DD-r²SCAN's, HISS's and r²SCAN's rest on an extended curve.", "HSE06": 0.0, "HISS": 0.03, "r²SCAN": 0.06}, {"member": "(0/-1)", "note": "Its own record has further notes. HSE06's, DD-r²SCAN's, HISS's and r²SCAN's rest on an extended curve.", "r²SCAN": 0.07}]}]}